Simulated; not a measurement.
{"material": "amorphous Zr₀.₇Nb₀.₃O₂.₁₅ on 4H-SiC", "family": "amorphous insulators on GaN and silicon carbide", "design": {"channel": "4H-SiC", "host": "Zr", "guest": "Nb", "share": 0.3, "nitrogen": 0}, "what": "one periodic stack of amorphous Zr₀.₇Nb₀.₃O₂.₁₅ and 4H-SiC(0001), with two interfaces", "formula": "Nb8Zr19C120H24O70Si120", "method": "Quenched from the melt with the learned potential PET-MAD, and partly relaxed in r²SCAN with the channel's inner planes held. The barriers use this stack's line-up, HSE06 edges for the channel, and dielectric-dependent PBE0 edges for the vibrating glass. The channel is two mirrored halves, whose backs are capped with hydrogen and face each other across a gap.", "check_against_measurements": {"summary": "Barriers for holes were compared with 18 photoemission values from three groups, mostly of simple oxides on GaN. A change of insulator within one group's values was 0.63 eV off, against 1.03 eV for predicting no change, but among the metal oxides alone it was hardly better than predicting no change. Barriers for electrons failed the same check (1.6 eV off, no better than no change), and oxynitrides, the interface's own dipole and the other properties are unchecked.", "properties": {"barrier for holes": {"bar": "missed, with an error in a change of 0.63 eV, where 0.5 was allowed and predicting no change gives 1.03", "least_change_taken_as_resolved": "0.65 eV"}}, "failed": {"barrier for electrons": "an error in a change of 1.63 eV, against a bar of 0.50 and 1.60 for predicting no change"}}, "known_limit": "Against 12 measured cases on GaN and SiC, ten of this method's conduction edges were within about 0.8 eV, as often high as low. MgO's was about 3 eV too low, and that of an oxide of Al and Ti 1.5 eV too high. So a change in the barrier for electrons between insulators was no better than predicting none.", "caveats": ["By our own rule, a cell is partly crystallised if its cations' strongest Bragg peak is over half a perfect crystal's. Glassy ones have 0.15 to 0.4 of it, and some lie between.", "The hybrid's gaps of these glasses can miss those of real films by about 2 eV either way. Silica's is 9.9 eV against a measured 8.9 (Afanas'ev and Stesmans, 2000), and MgO's barriers on GaN are 2.3 eV for holes and 0.1 for electrons, against a measured 1.2 and 2.8 (Supardan and colleagues, 2019)."], "quench_ps": 13.8, "partly_crystallised": false, "strongest_bragg_peak_of_the_cations": 0.302, "barriers_ev": {"electrons": 0.142, "holes": 1.775}, "r2scan_gap_at_one_k_point_ev": 2.573, "largest_force_left_ev_angstrom": 0.108, "structure_from_learned_potential": {"lattice_angstrom": [[9.228, 5.328, 0.0], [-9.228, 5.328, 0.0], [0.0, 0.0, 43.324]], "sites_fractional": [["Si", 0.0044, 0.5058, 0.6356], ["Si", 0.1694, 0.8365, 0.6343], ["Si", 0.0015, 0.0008, 0.6317], ["Si", 0.1639, 0.3302, 0.6322], ["Si", 0.3338, 0.6692, 0.6319], ["Si", 0.3337, 0.1671, 0.6317], ["Si", 0.5048, 0.4992, 0.6313], ["Si", 0.6686, 0.8333, 0.632], ["Si", 0.4989, 0.002, 0.6326], ["Si", 0.668, 0.3363, 0.6331], ["Si", 0.8332, 0.669, 0.6332], ["Si", 0.8296, 0.1633, 0.6336], ["C", 0.168, 0.6697, 0.6185], ["C", 0.3332, 0.0004, 0.618], ["C", 0.1669, 0.1667, 0.6177], ["C", 0.3347, 0.5001, 0.6188], ["C", 0.5017, 0.8356, 0.6184], ["C", 0.5011, 0.3328, 0.6175], ["C", 0.6674, 0.6671, 0.6175], ["C", 0.8345, 0.0006, 0.6176], ["C", 0.6662, 0.1683, 0.6186], ["C", 0.8361, 0.5026, 0.6196], ["C", 0.002, 0.8337, 0.6186], ["C", 0.9977, 0.334, 0.6199], ["Si", 0.1664, 0.6673, 0.5749], ["Si", 0.3331, 0.9996, 0.5745], ["Si", 0.1665, 0.1665, 0.5742], ["Si", 0.3335, 0.5, 0.5746], ["Si", 0.5002, 0.8339, 0.5745], ["Si", 0.5003, 0.3331, 0.5742], ["Si", 0.6669, 0.6668, 0.5742], ["Si", 0.8336, 0.0003, 0.5743], ["Si", 0.6665, 0.1671, 0.5748], ["Si", 0.8343, 0.5006, 0.5753], ["Si", 0.0005, 0.8331, 0.5748], ["Si", 0.9991, 0.3336, 0.5753], ["C", 0.1667, 0.5, 0.56], ["C", 0.3333, 0.8333, 0.56], ["C", 0.1667, 1.0, 0.56], ["C", 0.3333, 0.3333, 0.56], ["C", 0.5, 0.6667, 0.56], ["C", 0.5, 0.1667, 0.56], ["C", 0.6667, 0.5, 0.56], ["C", 0.8333, 0.8333, 0.56], ["C", 0.6667, 1.0, 0.56], ["C", 0.8333, 0.3333, 0.56], ["C", 0.0, 0.6667, 0.56], ["C", 0.0, 0.1667, 0.56], ["Si", 0.1667, 0.5, 0.5163], ["Si", 0.3333, 0.8333, 0.5163], ["Si", 0.1667, 1.0, 0.5163], ["Si", 0.3333, 0.3333, 0.5163], ["Si", 0.5, 0.6667, 0.5163], ["Si", 0.5, 0.1667, 0.5163], ["Si", 0.6667, 0.5, 0.5163], ["Si", 0.8333, 0.8333, 0.5163], ["Si", 0.6667, 1.0, 0.5163], ["Si", 0.8333, 0.3333, 0.5163], ["Si", 0.0, 0.6667, 0.5163], ["Si", 0.0, 0.1667, 0.5163], ["C", 0.1667, 0.6667, 0.5017], ["C", 0.3333, 0.0, 0.5017], ["C", 0.1667, 0.1667, 0.5017], ["C", 0.3333, 0.5, 0.5017], ["C", 0.5, 0.8333, 0.5017], ["C", 0.5, 0.3333, 0.5017], ["C", 0.6667, 0.6667, 0.5017], ["C", 0.8333, 0.0, 0.5017], ["C", 0.6667, 0.1667, 0.5017], ["C", 0.8333, 0.5, 0.5017], ["C", 0.0, 0.8333, 0.5017], ["C", 0.0, 0.3333, 0.5017], ["Si", 0.1667, 0.6667, 0.4582], ["Si", 0.3333, 0.0, 0.4582], ["Si", 0.1667, 0.1667, 0.4582], ["Si", 0.3333, 0.5, 0.4582], ["Si", 0.5, 0.8333, 0.4582], ["Si", 0.5, 0.3333, 0.4582], ["Si", 0.6667, 0.6667, 0.4582], ["Si", 0.8333, 0.0, 0.4582], ["Si", 0.6667, 0.1667, 0.4582], ["Si", 0.8333, 0.5, 0.4582], ["Si", 0.0, 0.8333, 0.4582], ["Si", 0.0, 0.3333, 0.4582], ["C", 1.0, 0.5, 0.4438], ["C", 0.1667, 0.8333, 0.4438], ["C", 0.0, 0.0, 0.4438], ["C", 0.1667, 0.3333, 0.4438], ["C", 0.3333, 0.6667, 0.4438], ["C", 0.3333, 0.1667, 0.4438], ["C", 0.5, 0.5, 0.4438], ["C", 0.6667, 0.8333, 0.4438], ["C", 0.5, 1.0, 0.4438], ["C", 0.6667, 0.3333, 0.4438], ["C", 0.8333, 0.6667, 0.4438], ["C", 0.8333, 0.1667, 0.4438], ["Si", 1.0, 0.5, 0.4001], ["Si", 0.1667, 0.8333, 0.4001], ["Si", 0.0, 0.0, 0.4001], ["Si", 0.1667, 0.3333, 0.4001], ["Si", 0.3333, 0.6667, 0.4001], ["Si", 0.3333, 0.1667, 0.4001], ["Si", 0.5, 0.5, 0.4001], ["Si", 0.6667, 0.8333, 0.4001], ["Si", 0.5, 1.0, 0.4001], ["Si", 0.6667, 0.3333, 0.4001], ["Si", 0.8333, 0.6667, 0.4001], ["Si", 0.8333, 0.1667, 0.4001], ["C", 0.1667, 0.6667, 0.3855], ["C", 0.3333, 0.0, 0.3855], ["C", 0.1667, 0.1667, 0.3855], ["C", 0.3333, 0.5, 0.3855], ["C", 0.5, 0.8333, 0.3855], ["C", 0.5, 0.3333, 0.3855], ["C", 0.6667, 0.6667, 0.3855], ["C", 0.8333, 0.0, 0.3855], ["C", 0.6667, 0.1667, 0.3855], ["C", 0.8333, 0.5, 0.3855], ["C", 0.0, 0.8333, 0.3855], ["C", 0.0, 0.3333, 0.3855], ["H", 0.1667, 0.6667, 0.3608], ["H", 0.3333, 0.0, 0.3608], ["H", 0.1667, 0.1667, 0.3608], ["H", 0.3333, 0.5, 0.3608], ["H", 0.5, 0.8333, 0.3608], ["H", 0.5, 0.3333, 0.3608], ["H", 0.6667, 0.6667, 0.3608], ["H", 0.8333, 0.0, 0.3608], ["H", 0.6667, 0.1667, 0.3608], ["H", 0.8333, 0.5, 0.3608], ["H", 0.0, 0.8333, 0.3608], ["H", 0.0, 0.3333, 0.3608], ["Si", 0.9934, 0.4955, 0.9964], ["Si", 0.1634, 0.829, 0.0042], ["Si", 0.9963, 0.9952, 0.9995], ["Si", 0.1645, 0.3326, 0.9995], ["Si", 0.3343, 0.665, 0.9994], ["Si", 0.3294, 0.1607, 0.0012], ["Si", 0.4951, 0.4958, 0.9998], ["Si", 0.6655, 0.833, 0.9992], ["Si", 0.4949, 0.9974, 0.9997], ["Si", 0.6669, 0.3376, 0.9996], ["Si", 0.8357, 0.6672, 0.9983], ["Si", 0.8301, 0.1645, 0.9994], ["C", 0.1638, 0.6595, 0.0134], ["C", 0.3316, 0.9978, 0.0161], ["C", 0.1638, 0.1651, 0.0136], ["C", 0.331, 0.498, 0.0144], ["C", 0.4988, 0.8325, 0.0141], ["C", 0.497, 0.3305, 0.0143], ["C", 0.6653, 0.6642, 0.0127], ["C", 0.8314, 0.9987, 0.0142], ["C", 0.6636, 0.1668, 0.0132], ["C", 0.8336, 0.501, 0.0138], ["C", 0.9965, 0.8311, 0.0155], ["C", 0.9977, 0.3325, 0.0133], ["Si", 0.1657, 0.6641, 0.0577], ["Si", 0.3337, 0.0001, 0.059], ["Si", 0.1658, 0.1664, 0.0578], ["Si", 0.3329, 0.4998, 0.058], ["Si", 0.4999, 0.8332, 0.0579], ["Si", 0.4997, 0.333, 0.0581], ["Si", 0.6667, 0.6663, 0.0573], ["Si", 0.833, 0.9998, 0.0578], ["Si", 0.6662, 0.1668, 0.0576], ["Si", 0.8339, 0.5005, 0.0576], ["Si", 0.9985, 0.8327, 0.0586], ["Si", 0.9996, 0.3337, 0.0574], ["C", 0.1667, 0.5, 0.0725], ["C", 0.3333, 0.8333, 0.0725], ["C", 0.1667, 1.0, 0.0725], ["C", 0.3333, 0.3333, 0.0725], ["C", 0.5, 0.6667, 0.0725], ["C", 0.5, 0.1667, 0.0725], ["C", 0.6667, 0.5, 0.0725], ["C", 0.8333, 0.8333, 0.0725], ["C", 0.6667, 1.0, 0.0725], ["C", 0.8333, 0.3333, 0.0725], ["C", 0.0, 0.6667, 0.0725], ["C", 0.0, 0.1667, 0.0725], ["Si", 0.1667, 0.5, 0.1162], ["Si", 0.3333, 0.8333, 0.1162], ["Si", 0.1667, 1.0, 0.1162], ["Si", 0.3333, 0.3333, 0.1162], ["Si", 0.5, 0.6667, 0.1162], ["Si", 0.5, 0.1667, 0.1162], ["Si", 0.6667, 0.5, 0.1162], ["Si", 0.8333, 0.8333, 0.1162], ["Si", 0.6667, 1.0, 0.1162], ["Si", 0.8333, 0.3333, 0.1162], ["Si", 0.0, 0.6667, 0.1162], ["Si", 0.0, 0.1667, 0.1162], ["C", 0.1667, 0.6667, 0.1308], ["C", 0.3333, 0.0, 0.1308], ["C", 0.1667, 0.1667, 0.1308], ["C", 0.3333, 0.5, 0.1308], ["C", 0.5, 0.8333, 0.1308], ["C", 0.5, 0.3333, 0.1308], ["C", 0.6667, 0.6667, 0.1308], ["C", 0.8333, 0.0, 0.1308], ["C", 0.6667, 0.1667, 0.1308], ["C", 0.8333, 0.5, 0.1308], ["C", 0.0, 0.8333, 0.1308], ["C", 0.0, 0.3333, 0.1308], ["Si", 0.1667, 0.6667, 0.1744], ["Si", 0.3333, 0.0, 0.1744], ["Si", 0.1667, 0.1667, 0.1744], ["Si", 0.3333, 0.5, 0.1744], ["Si", 0.5, 0.8333, 0.1744], ["Si", 0.5, 0.3333, 0.1744], ["Si", 0.6667, 0.6667, 0.1744], ["Si", 0.8333, 0.0, 0.1744], ["Si", 0.6667, 0.1667, 0.1744], ["Si", 0.8333, 0.5, 0.1744], ["Si", 0.0, 0.8333, 0.1744], ["Si", 0.0, 0.3333, 0.1744], ["C", 1.0, 0.5, 0.1888], ["C", 0.1667, 0.8333, 0.1888], ["C", 0.0, 0.0, 0.1888], ["C", 0.1667, 0.3333, 0.1888], ["C", 0.3333, 0.6667, 0.1888], ["C", 0.3333, 0.1667, 0.1888], ["C", 0.5, 0.5, 0.1888], ["C", 0.6667, 0.8333, 0.1888], ["C", 0.5, 1.0, 0.1888], ["C", 0.6667, 0.3333, 0.1888], ["C", 0.8333, 0.6667, 0.1888], ["C", 0.8333, 0.1667, 0.1888], ["Si", 1.0, 0.5, 0.2325], ["Si", 0.1667, 0.8333, 0.2325], ["Si", 0.0, 0.0, 0.2325], ["Si", 0.1667, 0.3333, 0.2325], ["Si", 0.3333, 0.6667, 0.2325], ["Si", 0.3333, 0.1667, 0.2325], ["Si", 0.5, 0.5, 0.2325], ["Si", 0.6667, 0.8333, 0.2325], ["Si", 0.5, 1.0, 0.2325], ["Si", 0.6667, 0.3333, 0.2325], ["Si", 0.8333, 0.6667, 0.2325], ["Si", 0.8333, 0.1667, 0.2325], ["C", 0.1667, 0.6667, 0.247], ["C", 0.3333, 0.0, 0.247], ["C", 0.1667, 0.1667, 0.247], ["C", 0.3333, 0.5, 0.247], ["C", 0.5, 0.8333, 0.247], ["C", 0.5, 0.3333, 0.247], ["C", 0.6667, 0.6667, 0.247], ["C", 0.8333, 0.0, 0.247], ["C", 0.6667, 0.1667, 0.247], ["C", 0.8333, 0.5, 0.247], ["C", 0.0, 0.8333, 0.247], ["C", 0.0, 0.3333, 0.247], ["H", 0.1667, 0.6667, 0.2717], ["H", 0.3333, 0.0, 0.2717], ["H", 0.1667, 0.1667, 0.2717], ["H", 0.3333, 0.5, 0.2717], ["H", 0.5, 0.8333, 0.2717], ["H", 0.5, 0.3333, 0.2717], ["H", 0.6667, 0.6667, 0.2717], ["H", 0.8333, 0.0, 0.2717], ["H", 0.6667, 0.1667, 0.2717], ["H", 0.8333, 0.5, 0.2717], ["H", 0.0, 0.8333, 0.2717], ["H", 0.0, 0.3333, 0.2717], ["Zr", 0.8352, 0.5164, 0.9242], ["O", 0.6543, 0.0809, 0.7327], ["O", 0.9471, 0.8118, 0.7275], ["O", 0.2101, 0.6379, 0.8468], ["Zr", 0.6287, 0.6946, 0.8689], ["O", 0.3734, 0.9427, 0.8556], ["Zr", 0.4909, 0.3107, 0.9329], ["O", 0.0557, 0.6519, 0.7428], ["O", 0.6673, 0.3616, 0.9618], ["Zr", 0.1118, 0.8473, 0.7623], ["O", 0.4314, 0.7202, 0.7842], ["O", 0.4857, 0.2013, 0.721], ["O", 0.926, 0.7274, 0.789], ["O", 0.7928, 0.9474, 0.7228], ["O", 0.0761, 0.8747, 0.911], ["O", 0.4404, 0.5274, 0.8494], ["O", 0.6842, 0.1584, 0.8442], ["Zr", 0.7198, 0.568, 0.7829], ["O", 0.7077, 0.4928, 0.7348], ["Zr", 0.3985, 0.8397, 0.8178], ["O", 0.1918, 0.0442, 0.7317], ["O", 0.2581, 0.8606, 0.793], ["O", 0.1595, 0.4295, 0.9056], ["O", 0.432, 0.2473, 0.8446], ["Nb", 0.8641, 0.8518, 0.6969], ["O", 0.2953, 0.8732, 0.7261], ["O", 0.9405, 0.0687, 0.9095], ["O", 0.7198, 0.3593, 0.7911], ["Zr", 0.5192, 0.8643, 0.9297], ["O", 0.9918, 0.9826, 0.9622], ["O", 0.3314, 0.6634, 0.6701], ["O", 0.7487, 0.6357, 0.9069], ["O", 0.4721, 0.4742, 0.9618], ["O", 0.0757, 0.8408, 0.8471], ["O", 0.6634, 0.3492, 0.6709], ["O", 0.4954, 0.4423, 0.7929], ["Zr", 0.0678, 0.4206, 0.8601], ["Nb", 0.3322, 0.5029, 0.9296], ["O", 0.4973, 0.001, 0.6711], ["Zr", 0.7758, 0.028, 0.8727], ["O", 0.9716, 0.4841, 0.9582], ["Zr", 0.9246, 0.8603, 0.827], ["Zr", 0.1596, 0.7623, 0.8742], ["O", 0.8995, 0.2633, 0.8863], ["O", 0.6024, 0.0374, 0.8999], ["O", 0.9477, 0.3325, 0.821], ["O", 0.6665, 0.8383, 0.9613], ["O", 0.3053, 0.8377, 0.9136], ["Zr", 0.5217, 0.1418, 0.8722], ["Nb", 0.3632, 0.3615, 0.8284], ["O", 0.1837, 0.8476, 0.6725], ["Zr", 0.399, 0.5364, 0.764], ["O", 0.351, 0.6618, 0.9611], ["Zr", 0.6294, 0.8892, 0.7601], ["Nb", 0.7492, 0.2117, 0.8024], ["Zr", 0.9811, 0.2493, 0.9287], ["O", 0.8009, 0.1357, 0.6707], ["Nb", 0.6454, 0.9914, 0.6975], ["O", 0.6776, 0.8368, 0.6698], ["O", 0.3296, 0.1458, 0.9628], ["O", 0.6844, 0.8564, 0.9063], ["O", 0.6523, 0.342, 0.9026], ["O", 0.8325, 0.168, 0.9618], ["O", 0.5943, 0.8448, 0.8492], ["O", 0.001, 0.9948, 0.6699], ["O", 0.5791, 0.0047, 0.7941], ["O", 0.2537, 0.544, 0.7282], ["Zr", 0.1634, 0.6661, 0.7068], ["O", 0.0262, 0.5302, 0.6728], ["O", 0.333, 0.1626, 0.6693], ["O", 0.8529, 0.1452, 0.7759], ["O", 0.8882, 0.0471, 0.8322], ["O", 0.5197, 0.8107, 0.7218], ["O", 0.1621, 0.2975, 0.8435], ["O", 0.8485, 0.8601, 0.8712], ["O", 0.4777, 0.9862, 0.9619], ["Zr", 0.0326, 0.1872, 0.8004], ["O", 0.9909, 0.5646, 0.8903], ["O", 0.1643, 0.8331, 0.967], ["O", 0.1696, 0.328, 0.67], ["O", 0.7228, 0.6649, 0.8277], ["O", 0.3973, 0.3971, 0.9075], ["O", 0.8493, 0.6751, 0.9602], ["O", 0.8245, 0.6836, 0.6707], ["O", 0.1664, 0.3411, 0.9607], ["Nb", 0.2459, 0.9558, 0.9336], ["O", 0.5093, 0.4922, 0.6697], ["O", 0.2374, 0.3639, 0.788], ["Zr", 0.8615, 0.8512, 0.9259], ["Zr", 0.3295, 0.4903, 0.6912], ["O", 0.3786, 0.1227, 0.9074], ["O", 0.6396, 0.6912, 0.7636], ["O", 0.4352, 0.6645, 0.905], ["Nb", 0.3123, 0.0349, 0.7046], ["Nb", 0.5764, 0.3893, 0.7059], ["O", 0.4316, 0.4375, 0.725], ["O", 0.0589, 0.0163, 0.7928]]}, "structure_after_r2scan": {"lattice_angstrom": [[9.228, 5.328, 0.0], [-9.228, 5.328, 0.0], [0.0, 0.0, 43.324]], "sites_fractional": [["Si", 0.0048, 0.5059, 0.6354], ["Si", 0.1705, 0.8364, 0.6341], ["Si", 0.0019, 0.0008, 0.6316], ["Si", 0.1645, 0.3303, 0.6324], ["Si", 0.3344, 0.6687, 0.6321], ["Si", 0.3341, 0.1669, 0.6316], ["Si", 0.5049, 0.4993, 0.6313], ["Si", 0.6693, 0.8339, 0.6321], ["Si", 0.5001, 0.0025, 0.6325], ["Si", 0.669, 0.3373, 0.633], ["Si", 0.8336, 0.6694, 0.6331], ["Si", 0.831, 0.1642, 0.6333], ["C", 0.1689, 0.6696, 0.6185], ["C", 0.3343, 0.0007, 0.618], ["C", 0.1674, 0.1669, 0.6177], ["C", 0.3349, 0.5, 0.6187], ["C", 0.5021, 0.8356, 0.6186], ["C", 0.5014, 0.333, 0.6175], ["C", 0.6677, 0.6674, 0.6176], ["C", 0.8352, 0.0009, 0.6177], ["C", 0.6671, 0.1691, 0.6186], ["C", 0.8368, 0.5033, 0.6195], ["C", 0.0025, 0.8338, 0.6186], ["C", 0.9987, 0.3344, 0.6199], ["Si", 0.1667, 0.6673, 0.5749], ["Si", 0.3333, 0.9996, 0.5745], ["Si", 0.1665, 0.1665, 0.5743], ["Si", 0.3335, 0.4999, 0.5746], ["Si", 0.5003, 0.8338, 0.5746], ["Si", 0.5003, 0.333, 0.5742], ["Si", 0.6669, 0.6668, 0.5743], ["Si", 0.8337, 0.0002, 0.5744], ["Si", 0.6666, 0.1673, 0.5748], ["Si", 0.8344, 0.5008, 0.5752], ["Si", 0.0006, 0.8329, 0.5748], ["Si", 0.9993, 0.3336, 0.5753], ["C", 0.1667, 0.5, 0.56], ["C", 0.3333, 0.8333, 0.56], ["C", 0.1667, 1.0, 0.56], ["C", 0.3333, 0.3333, 0.56], ["C", 0.5, 0.6667, 0.56], ["C", 0.5, 0.1667, 0.56], ["C", 0.6667, 0.5, 0.56], ["C", 0.8333, 0.8333, 0.56], ["C", 0.6667, 1.0, 0.56], ["C", 0.8333, 0.3333, 0.56], ["C", 0.0, 0.6667, 0.56], ["C", 0.0, 0.1667, 0.56], ["Si", 0.1667, 0.5, 0.5163], ["Si", 0.3333, 0.8333, 0.5163], ["Si", 0.1667, 1.0, 0.5163], ["Si", 0.3333, 0.3333, 0.5163], ["Si", 0.5, 0.6667, 0.5163], ["Si", 0.5, 0.1667, 0.5163], ["Si", 0.6667, 0.5, 0.5163], ["Si", 0.8333, 0.8333, 0.5163], ["Si", 0.6667, 1.0, 0.5163], ["Si", 0.8333, 0.3333, 0.5163], ["Si", 0.0, 0.6667, 0.5163], ["Si", 0.0, 0.1667, 0.5163], ["C", 0.1667, 0.6667, 0.5017], ["C", 0.3333, 0.0, 0.5017], ["C", 0.1667, 0.1667, 0.5017], ["C", 0.3333, 0.5, 0.5017], ["C", 0.5, 0.8333, 0.5017], ["C", 0.5, 0.3333, 0.5017], ["C", 0.6667, 0.6667, 0.5017], ["C", 0.8333, 0.0, 0.5017], ["C", 0.6667, 0.1667, 0.5017], ["C", 0.8333, 0.5, 0.5017], ["C", 0.0, 0.8333, 0.5017], ["C", 0.0, 0.3333, 0.5017], ["Si", 0.1667, 0.6667, 0.4582], ["Si", 0.3333, 0.0, 0.4582], ["Si", 0.1667, 0.1667, 0.4582], ["Si", 0.3333, 0.5, 0.4582], ["Si", 0.5, 0.8333, 0.4582], ["Si", 0.5, 0.3333, 0.4582], ["Si", 0.6667, 0.6667, 0.4582], ["Si", 0.8333, 0.0, 0.4582], ["Si", 0.6667, 0.1667, 0.4582], ["Si", 0.8333, 0.5, 0.4582], ["Si", 0.0, 0.8333, 0.4582], ["Si", 0.0, 0.3333, 0.4582], ["C", 1.0, 0.5, 0.4438], ["C", 0.1667, 0.8333, 0.4438], ["C", 0.0, 0.0, 0.4438], ["C", 0.1667, 0.3333, 0.4438], ["C", 0.3333, 0.6667, 0.4438], ["C", 0.3333, 0.1667, 0.4438], ["C", 0.5, 0.5, 0.4438], ["C", 0.6667, 0.8333, 0.4438], ["C", 0.5, 1.0, 0.4438], ["C", 0.6667, 0.3333, 0.4438], ["C", 0.8333, 0.6667, 0.4438], ["C", 0.8333, 0.1667, 0.4438], ["Si", 1.0, 0.5, 0.4001], ["Si", 0.1667, 0.8333, 0.4001], ["Si", 0.0, 0.0, 0.4001], ["Si", 0.1667, 0.3333, 0.4001], ["Si", 0.3333, 0.6667, 0.4001], ["Si", 0.3333, 0.1667, 0.4001], ["Si", 0.5, 0.5, 0.4001], ["Si", 0.6667, 0.8333, 0.4001], ["Si", 0.5, 1.0, 0.4001], ["Si", 0.6667, 0.3333, 0.4001], ["Si", 0.8333, 0.6667, 0.4001], ["Si", 0.8333, 0.1667, 0.4001], ["C", 0.1667, 0.6667, 0.3855], ["C", 0.3333, 0.0, 0.3855], ["C", 0.1667, 0.1667, 0.3855], ["C", 0.3333, 0.5, 0.3855], ["C", 0.5, 0.8333, 0.3855], ["C", 0.5, 0.3333, 0.3855], ["C", 0.6667, 0.6667, 0.3855], ["C", 0.8333, 0.0, 0.3855], ["C", 0.6667, 0.1667, 0.3855], ["C", 0.8333, 0.5, 0.3855], ["C", 0.0, 0.8333, 0.3855], ["C", 0.0, 0.3333, 0.3855], ["H", 0.1667, 0.6667, 0.3608], ["H", 0.3333, 0.0, 0.3608], ["H", 0.1667, 0.1667, 0.3608], ["H", 0.3333, 0.5, 0.3608], ["H", 0.5, 0.8333, 0.3608], ["H", 0.5, 0.3333, 0.3608], ["H", 0.6667, 0.6667, 0.3608], ["H", 0.8333, 0.0, 0.3608], ["H", 0.6667, 0.1667, 0.3608], ["H", 0.8333, 0.5, 0.3608], ["H", 0.0, 0.8333, 0.3608], ["H", 0.0, 0.3333, 0.3608], ["Si", 0.9937, 0.4948, 0.9964], ["Si", 0.1633, 0.8297, 0.0038], ["Si", 0.9969, 0.996, 0.9998], ["Si", 0.1654, 0.3333, 0.9996], ["Si", 0.3351, 0.6657, 0.9995], ["Si", 0.3306, 0.1616, 0.0016], ["Si", 0.4962, 0.4969, 0.0001], ["Si", 0.6653, 0.8342, 0.9996], ["Si", 0.4948, 0.9972, 0.9999], ["Si", 0.6676, 0.3378, 0.9997], ["Si", 0.8365, 0.6677, 0.9981], ["Si", 0.8308, 0.1643, 0.9995], ["C", 0.1641, 0.6603, 0.0132], ["C", 0.3315, 0.9978, 0.0161], ["C", 0.1648, 0.1657, 0.0136], ["C", 0.3317, 0.4986, 0.0145], ["C", 0.4986, 0.8329, 0.0145], ["C", 0.4979, 0.3313, 0.0145], ["C", 0.6662, 0.6652, 0.0126], ["C", 0.832, 0.999, 0.0145], ["C", 0.664, 0.1667, 0.0131], ["C", 0.8343, 0.5012, 0.0137], ["C", 0.9972, 0.8316, 0.0155], ["C", 0.9982, 0.3324, 0.0134], ["Si", 0.1657, 0.6641, 0.0576], ["Si", 0.3336, 0.9999, 0.0589], ["Si", 0.166, 0.1665, 0.0578], ["Si", 0.3329, 0.4998, 0.0581], ["Si", 0.4997, 0.8333, 0.058], ["Si", 0.4998, 0.333, 0.0581], ["Si", 0.6669, 0.6664, 0.0573], ["Si", 0.8331, 0.9998, 0.0579], ["Si", 0.6661, 0.1666, 0.0575], ["Si", 0.8341, 0.5006, 0.0575], ["Si", 0.9985, 0.8326, 0.0585], ["Si", 0.9997, 0.3336, 0.0574], ["C", 0.1667, 0.5, 0.0725], ["C", 0.3333, 0.8333, 0.0725], ["C", 0.1667, 1.0, 0.0725], ["C", 0.3333, 0.3333, 0.0725], ["C", 0.5, 0.6667, 0.0725], ["C", 0.5, 0.1667, 0.0725], ["C", 0.6667, 0.5, 0.0725], ["C", 0.8333, 0.8333, 0.0725], ["C", 0.6667, 1.0, 0.0725], ["C", 0.8333, 0.3333, 0.0725], ["C", 0.0, 0.6667, 0.0725], ["C", 0.0, 0.1667, 0.0725], ["Si", 0.1667, 0.5, 0.1162], ["Si", 0.3333, 0.8333, 0.1162], ["Si", 0.1667, 1.0, 0.1162], ["Si", 0.3333, 0.3333, 0.1162], ["Si", 0.5, 0.6667, 0.1162], ["Si", 0.5, 0.1667, 0.1162], ["Si", 0.6667, 0.5, 0.1162], ["Si", 0.8333, 0.8333, 0.1162], ["Si", 0.6667, 1.0, 0.1162], ["Si", 0.8333, 0.3333, 0.1162], ["Si", 0.0, 0.6667, 0.1162], ["Si", 0.0, 0.1667, 0.1162], ["C", 0.1667, 0.6667, 0.1308], ["C", 0.3333, 0.0, 0.1308], ["C", 0.1667, 0.1667, 0.1308], ["C", 0.3333, 0.5, 0.1308], ["C", 0.5, 0.8333, 0.1308], ["C", 0.5, 0.3333, 0.1308], ["C", 0.6667, 0.6667, 0.1308], ["C", 0.8333, 0.0, 0.1308], ["C", 0.6667, 0.1667, 0.1308], ["C", 0.8333, 0.5, 0.1308], ["C", 0.0, 0.8333, 0.1308], ["C", 0.0, 0.3333, 0.1308], ["Si", 0.1667, 0.6667, 0.1744], ["Si", 0.3333, 0.0, 0.1744], ["Si", 0.1667, 0.1667, 0.1744], ["Si", 0.3333, 0.5, 0.1744], ["Si", 0.5, 0.8333, 0.1744], ["Si", 0.5, 0.3333, 0.1744], ["Si", 0.6667, 0.6667, 0.1744], ["Si", 0.8333, 0.0, 0.1744], ["Si", 0.6667, 0.1667, 0.1744], ["Si", 0.8333, 0.5, 0.1744], ["Si", 0.0, 0.8333, 0.1744], ["Si", 0.0, 0.3333, 0.1744], ["C", 1.0, 0.5, 0.1888], ["C", 0.1667, 0.8333, 0.1888], ["C", 0.0, 0.0, 0.1888], ["C", 0.1667, 0.3333, 0.1888], ["C", 0.3333, 0.6667, 0.1888], ["C", 0.3333, 0.1667, 0.1888], ["C", 0.5, 0.5, 0.1888], ["C", 0.6667, 0.8333, 0.1888], ["C", 0.5, 1.0, 0.1888], ["C", 0.6667, 0.3333, 0.1888], ["C", 0.8333, 0.6667, 0.1888], ["C", 0.8333, 0.1667, 0.1888], ["Si", 1.0, 0.5, 0.2325], ["Si", 0.1667, 0.8333, 0.2325], ["Si", 0.0, 0.0, 0.2325], ["Si", 0.1667, 0.3333, 0.2325], ["Si", 0.3333, 0.6667, 0.2325], ["Si", 0.3333, 0.1667, 0.2325], ["Si", 0.5, 0.5, 0.2325], ["Si", 0.6667, 0.8333, 0.2325], ["Si", 0.5, 1.0, 0.2325], ["Si", 0.6667, 0.3333, 0.2325], ["Si", 0.8333, 0.6667, 0.2325], ["Si", 0.8333, 0.1667, 0.2325], ["C", 0.1667, 0.6667, 0.247], ["C", 0.3333, 0.0, 0.247], ["C", 0.1667, 0.1667, 0.247], ["C", 0.3333, 0.5, 0.247], ["C", 0.5, 0.8333, 0.247], ["C", 0.5, 0.3333, 0.247], ["C", 0.6667, 0.6667, 0.247], ["C", 0.8333, 0.0, 0.247], ["C", 0.6667, 0.1667, 0.247], ["C", 0.8333, 0.5, 0.247], ["C", 0.0, 0.8333, 0.247], ["C", 0.0, 0.3333, 0.247], ["H", 0.1667, 0.6667, 0.2717], ["H", 0.3333, 0.0, 0.2717], ["H", 0.1667, 0.1667, 0.2717], ["H", 0.3333, 0.5, 0.2717], ["H", 0.5, 0.8333, 0.2717], ["H", 0.5, 0.3333, 0.2717], ["H", 0.6667, 0.6667, 0.2717], ["H", 0.8333, 0.0, 0.2717], ["H", 0.6667, 0.1667, 0.2717], ["H", 0.8333, 0.5, 0.2717], ["H", 0.0, 0.8333, 0.2717], ["H", 0.0, 0.3333, 0.2717], ["Zr", 0.8423, 0.5272, 0.9236], ["O", 0.6636, 0.0871, 0.7323], ["O", 0.9604, 0.8206, 0.7263], ["O", 0.2232, 0.6511, 0.8477], ["Zr", 0.6484, 0.7122, 0.8689], ["O", 0.3859, 0.9553, 0.8557], ["Zr", 0.4943, 0.3145, 0.9334], ["O", 0.0639, 0.6545, 0.743], ["O", 0.6687, 0.3621, 0.9619], ["Zr", 0.1262, 0.8511, 0.7616], ["O", 0.4474, 0.7319, 0.785], ["O", 0.4929, 0.2064, 0.7206], ["O", 0.9405, 0.7467, 0.7881], ["O", 0.7995, 0.9518, 0.7227], ["O", 0.0983, 0.8911, 0.9107], ["O", 0.463, 0.5345, 0.8521], ["O", 0.6959, 0.1718, 0.8442], ["Zr", 0.7341, 0.5838, 0.7831], ["O", 0.7156, 0.5004, 0.7342], ["Zr", 0.4169, 0.8558, 0.818], ["O", 0.2038, 0.0488, 0.7322], ["O", 0.2737, 0.8712, 0.7925], ["O", 0.1683, 0.4475, 0.9066], ["O", 0.4396, 0.2539, 0.8449], ["Nb", 0.8671, 0.8523, 0.6967], ["O", 0.3018, 0.8742, 0.7249], ["O", 0.9552, 0.0904, 0.91], ["O", 0.7334, 0.3774, 0.7917], ["Zr", 0.5344, 0.872, 0.9295], ["O", 0.9929, 0.9853, 0.9625], ["O", 0.3324, 0.6613, 0.6703], ["O", 0.7682, 0.6548, 0.9053], ["O", 0.4757, 0.4768, 0.962], ["O", 0.0876, 0.8506, 0.8458], ["O", 0.6671, 0.3523, 0.6707], ["O", 0.5103, 0.4594, 0.7941], ["Zr", 0.0799, 0.4374, 0.8609], ["Nb", 0.3393, 0.5094, 0.9301], ["O", 0.5001, 0.0028, 0.6712], ["Zr", 0.791, 0.0461, 0.8731], ["O", 0.9728, 0.4789, 0.958], ["Zr", 0.9422, 0.8817, 0.8263], ["Zr", 0.1729, 0.778, 0.8739], ["O", 0.908, 0.2814, 0.887], ["O", 0.6162, 0.0492, 0.9003], ["O", 0.9586, 0.3508, 0.8218], ["O", 0.6632, 0.843, 0.9621], ["O", 0.3196, 0.8396, 0.9134], ["Zr", 0.5354, 0.155, 0.8722], ["Nb", 0.377, 0.3738, 0.8292], ["O", 0.186, 0.8466, 0.6723], ["Zr", 0.4112, 0.5481, 0.7641], ["O", 0.3532, 0.6624, 0.9614], ["Zr", 0.6398, 0.899, 0.7596], ["Nb", 0.7648, 0.2299, 0.8025], ["Zr", 0.9849, 0.2687, 0.93], ["O", 0.805, 0.1393, 0.6706], ["Nb", 0.6514, 0.996, 0.6971], ["O", 0.6791, 0.8388, 0.6701], ["O", 0.3351, 0.1483, 0.9631], ["O", 0.7042, 0.8728, 0.9065], ["O", 0.6583, 0.3564, 0.9025], ["O", 0.8339, 0.1669, 0.9619], ["O", 0.6079, 0.86, 0.8501], ["O", 0.0016, 0.9954, 0.6699], ["O", 0.596, 0.0177, 0.794], ["O", 0.2607, 0.5497, 0.7283], ["Zr", 0.166, 0.6661, 0.7059], ["O", 0.0257, 0.5291, 0.6727], ["O", 0.3327, 0.1622, 0.6693], ["O", 0.87, 0.1704, 0.7756], ["O", 0.8994, 0.0664, 0.8317], ["O", 0.5246, 0.8168, 0.7223], ["O", 0.1767, 0.3188, 0.8441], ["O", 0.8695, 0.8833, 0.8708], ["O", 0.4743, 0.9845, 0.962], ["Zr", 0.0469, 0.208, 0.8008], ["O", 0.0024, 0.5809, 0.8905], ["O", 0.1642, 0.8329, 0.9665], ["O", 0.17, 0.3284, 0.6702], ["O", 0.74, 0.687, 0.827], ["O", 0.3881, 0.3886, 0.9085], ["O", 0.8535, 0.6756, 0.96], ["O", 0.8248, 0.6838, 0.6708], ["O", 0.1687, 0.345, 0.961], ["Nb", 0.2662, 0.9592, 0.9348], ["O", 0.5093, 0.493, 0.6698], ["O", 0.2532, 0.3817, 0.7889], ["Zr", 0.8869, 0.8724, 0.9239], ["Zr", 0.3304, 0.488, 0.6916], ["O", 0.3938, 0.1266, 0.9084], ["O", 0.6511, 0.7002, 0.7624], ["O", 0.4588, 0.6702, 0.9063], ["Nb", 0.3202, 0.038, 0.7042], ["Nb", 0.5835, 0.395, 0.7058], ["O", 0.4385, 0.4423, 0.7254], ["O", 0.0766, 0.0404, 0.7938]]}, "definitions": "The barrier for holes is the channel's valence edge less the insulator's, and that for electrons is the insulator's conduction edge less the channel's. By our own rule, the glass's valence edge passes over one filled level for every 20 anions, which in oxides usually puts it 0.2 to 0.7 eV under the highest, and with nitrogen can put it further. Its conduction edge passes over up to as many empty levels that are spread over fewer than ten atoms.", "run_times": ["r²SCAN and HSE06 on the channel's crystal (8 atoms): 8 s on 16 vCPUs (Intel Xeon).", "melt, quench and vibrations of the glass with PET-MAD, 6 runs (104 atoms): 1,535 to 2,185 s each on 4 vCPUs (AMD EPYC).", "r²SCAN relaxation of the glass in the DFT code, 6 runs (104 atoms): 171 to 678 s each on 16 vCPUs (AMD EPYC, Intel Xeon).", "levels of the glass in the DFT code, once with HSE06 and twice with dielectric-dependent PBE0, 6 runs (104 atoms): 225 to 460 s each on 16 vCPUs (AMD EPYC, Intel Xeon).", "melt and quench of the insulator on the channel with PET-MAD, 10 runs (265 atoms): 949 to 1,619 s each on 16 vCPUs (AMD EPYC).", "r²SCAN relaxation of the stack in the DFT code, 10 runs (361 atoms): 207 to 441 s each on 16 vCPUs (AMD EPYC, Intel Xeon)."]}